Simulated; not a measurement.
{"property": "core-level binding energies and their shifts (XPS)", "surface": "hydroxylated hexagonal La₂O₃(0001), with 10.0 OH per nm²", "species": "What this step leaves on the surface.", "step": "Later ligand exchange, on hydroxylated hexagonal La₂O₃(0001), with 10.0 OH per nm²: first Zr(NEtMe)₄ binds at O–H and loses NEtMe as HNEtMe; and in this step the grafted group loses NEtMe as HNEtMe to another O–H", "equation": "O–H* + O–Zr(NEtMe)₃* → (O)₂Zr(NEtMe)₂* + HNEtMe", "notation": "A star marks what is bound to the surface. The atoms before a grafted atom count the surface's hydrogens that its ligands have taken, and it may be bonded to more. NEtMe is ethylmethylamido.", "molecules": ["Zr(NEtMe)₄, tetrakis(ethylmethylamido)zirconium (TEMAZ)", "HNEtMe, ethylmethylamine"], "structure_from": "r²SCAN+rVV10 in our DFT code relaxed it, after a search with a learned potential. In that functional the step's energy is +0.22 eV, where a negative one is downhill. That doesn't show that the step occurs, and the product may have lower forms.", "series": ["Core levels after a step on several surfaces: first Zr(NEtMe)₄ binds at X–H and loses NEtMe as HNEtMe; and in this step the grafted group loses NEtMe as HNEtMe to another X–H, changing the surface", "Core levels after a step on hydroxylated hexagonal La₂O₃(0001), with 10.0 OH per nm²: first M(NEtMe)₄ binds at O–H and loses NEtMe as HNEtMe; and in this step the grafted group loses NEtMe as HNEtMe to another O–H, changing the central atom M", "Core levels after a step on hydroxylated hexagonal La₂O₃(0001), with 10.0 OH per nm²: first ZrL₄ binds at O–H and loses L as HL; and in this step the grafted group loses L as HL to another O–H, changing the ligand L", "Core levels after a step on hydroxylated hexagonal La₂O₃(0001), with 10.0 OH per nm²: Zr(NEtMe)₄ loses one NEtMe after another, the first as it arrives from the gas, changing the number of ligands already lost"], "slab": "The slab was cut from the bulk crystal, with 2 layers of five planes, of which the lowest is held. Water was split on it, at places that were sought with the learned potential PET-MAD and ranked in r²SCAN+rVV10. Its top layer is an oxyhydroxide, with one OH in twelve buried. Its back is bare and relaxed. Here its cell has 60 O, 36 La, 26 H, Zr, 6 C and 2 N in all, on 1.20 nm², which makes 0.83 of the added species per nm². The ending has many forms. This is the lowest that a search found in this cell, and an adsorbate may bring about a lower one. The clean face is metastable, as a rearranged form of a slab of 108 atoms lies about 0.2 eV lower in r²SCAN+rVV10.", "definition": "A binding energy is the energy that takes one electron out of that atom's core shell, with the other electrons relaxed and the nuclei held, as in the main line of an X-ray photoelectron spectrum (XPS). It counts from the clean face's vacuum level, with the substrate's own lines held where they are on the clean face, as spectra are aligned in practice. A measured spectrum counts from the sample's Fermi level, and so lies several eV lower, so it's the distances between the lines here, the substrate's included, that compare with one. A shift is this line less the other, so that a positive one is a higher binding energy. Its initial-state part is the change in the depth of the shell's Kohn–Sham level without a hole, and its final-state part is the rest, which is negative where the hole is better screened. Satellites, multiplets and vibrations are left out.", "method": "Plane-wave PAW DFT in VASP 6.6.1, in r²SCAN, HSE06 and PBEsol, all on that one structure, with a cutoff of 450 eV, real-space projectors, Gaussian smearing of 0.05 eV, the Γ point, and the Coulomb kernel cut off across the vacuum. The PAW files are O, La, H, Zr_sv, C and N_GW. Each energy is the difference of two self-consistent total energies, with and without the hole (ΔSCF). The hole is spherical and has no spin, and the rest of the core is frozen. The runs have no spin. The electron leaves the slab. Our own classical correction turns the thin slab, with a hole in every cell, into a thick solid with one hole. It treats the hole as a charge in a layered dielectric (after Komsa and Pasquarello, Phys. Rev. Lett. 110, 095505, 2013), whose permittivity is the slab's own answer to a field in r²SCAN. With a hole the bands' fillings are held, with few or no empty bands, so VASP's warnings of too few bands and of their order are expected. The energy is minimised until a step gains under 3 meV, or for at most 16 steps (twice, if those still gain over 30), in PBEsol from the ground state's orbitals, and then in each other functional from the last one's. That aims at the state which grows out of the ground state, though where the hole pulls an empty level down, electrons can drift into it. Charges are Bader's, from critic2, and count the hole's own. They're only a rough guide to a shift, since a hole makes its atom's basin swell, and the border between two atoms of one element moves easily. So a species' gain of Bader electrons overstates what the hole draws from the slab, most of all where its atom is bonded to the surface. A bond here is a distance within about 0.4 Å of the sum of two covalent radii.", "scale": "The calculation gives only differences, so each functional is made to match one measured line of each element, which no shift depends on: Zr 3d5/2 at 178.8 eV from the Fermi level in zirconium (as given by the X-Ray Data Booklet), with HSE06 made to match r²SCAN on ZrCl4 gas instead; N 1s at 405.52 eV in NH3 gas (as given by Jana and Herbert, 2023); C 1s at 290.84 eV in CH4 gas (as given by Wang and Chong, 2025); O 1s at 539.9 eV in H2O gas (as given by Ozaki et al., 2016). ", "known_errors": "Our lab check was on OH, water and small molecules on oxides, half of them on TiO₂. r²SCAN missed 14 measured shifts between two lines of one element in one sample by 0.30 eV on average, or 11% of their mean size (HSE06 by 0.31 eV and PBEsol by 0.29 eV), and by 1.1 at most, and had the right sign in 14 of the 14 of 0.2 eV or more. It missed 4 distances between lines of unlike elements by 0.34 eV on average, or 0.16% (HSE06 by 0.26 eV and PBEsol by 0.53 eV), and by 0.5 at most. That met our own marks. It had no case like this one, with such a species on this sort of substrate, so these values' errors may be larger. A transition metal's own line in a compound is less sure: r²SCAN missed 6 measured shifts of Ti, Cr, Fe and Co between gases by 0.45 eV on average, or 18% (HSE06 by 0.30 eV). The scale of Zr is set in a metallic crystal, and carries over to other materials less well. On such scales r²SCAN's binding energies of gases were off from measurements by -0.1 to +0.1 eV for Sn, -1.2 to -0.3 eV for Ti, -1.1 to -0.3 eV for Cr, +0.3 to +0.4 eV for Fe and +0.2 to +0.9 eV for Co (at most 0.3%), and no other element was tested. A distance between such a line and another element's has that error too, and shifts between like compounds should be surer. On the molecules by which we chose the PAW files, r²SCAN's shifts differed on average from those of all-electron PySCF, whose whole core relaxes, by 0.05 eV for Zr (2%; 4 molecules; 0.05 eV in the final-state part alone), 0.04 eV for N (1%; 8 molecules; 0.02 eV in the final-state part alone), 0.05 eV for C (1%; 10 molecules; 0.03 eV in the final-state part alone) and 0.03 eV for O (2%; 8 molecules; 0.05 eV in the final-state part alone). In tests on a few insulators and semiconductors, a line moved by 0.03 eV on average and 0.16 at most with the holes twice as far apart, at the same coverage (21 holes, in PBEsol); by 0.03 eV on average and 0.10 at most with a thicker slab (9 holes, in PBEsol); by 0.01 eV on average and 0.08 at most with a finer k-mesh (15 holes, in PBEsol); by 0.03 eV on average and 0.13 at most with a cutoff of 600 eV and exact projectors (9 holes, in r²SCAN). Between our thin slabs of one compound, the distance of the substrate's own lines from each other varies by up to about 0.4 eV (0.7 in SrTiO₃). No shift of a surface species from a free molecule was checked against measurements, and such a one also has the error of the face's vacuum level. The lines are for this coverage, and include the field of the species in the other cells. In three PBEsol tests outside metals, a quarter of the coverage moved a line by 0.14 to 0.37 eV, or 14 to 27% of the species' change to the vacuum level. A line also depends on its structure: bonds 0.02 Å shorter moved one molecule's Hf 4f by 0.22 eV.", "not_calculated": "La's line, which charge transfer splits in two.", "substrate": {"about": "Its own lines are of a hole on one atom near the clean slab's middle, which is only 6 Å under its outermost atoms, moved by their initial-state shifts to the mean of that element's atoms there.", "doubt": "The energy of the hole in O was slow to settle, so such a line, and the shifts from it, are less sure.", "binding_energy_eV": {"O 1s": {"r²SCAN": 532.08, "HSE06": 532.0, "PBEsol": 532.34}}, "standard_deviation_of_those_atoms'_levels_in_r²SCAN_eV": {"O": 0.11}, "electronic_permittivity_in_the_slab's_middle_in_r²SCAN": 4.2, "change_of_the_vacuum_level_from_the_clean_face's_in_r²SCAN_eV": 0.64}, "lines": [{"line": "Zr 3d5/2", "atom": "Zr1", "which_is": "Zr in C6H16N2Zr, bonded to 2 N, and to 3 O of the surface", "atoms_like_it_with_itself": 1, "bond_lengths_ang": {"N": [2.12, 2.21], "surface O": [1.94, 1.98, 2.26]}, "height_over_the_clean_face's_outermost_heavy_atom_ang": 1.0, "doubt": "Its energy was slow to settle, as La₂O₃'s is without a hole too, and so is a little less sure.", "binding_energy_eV": {"r²SCAN": 183.7, "HSE06": 183.68, "PBEsol": 183.41}, "shifts": [{"from": "free Zr(NEtMe)4's Zr bonded to 4 N", "eV": {"r²SCAN": -1.46, "HSE06": -1.47, "PBEsol": -1.46}, "initial-state_part_in_r²SCAN_eV": -0.88, "final-state_part_in_r²SCAN_eV": -0.58}], "in_r²SCAN": {"bader_charge_without_and_with_the_hole_e": [2.46, 2.45], "species'_gain_of_bader_electrons_with_the_hole": 0.53, "correction_for_the_hole's_images_already_included_eV": 3.32}}, {"line": "N 1s", "atom": "N2", "which_is": "N in C6H16N2Zr, bonded to 2 C and Zr", "atoms_like_it_with_itself": 2, "bond_lengths_ang": {"C": [1.45, 1.46], "Zr": [2.21]}, "hydrogen_bonds": ["accepted from O, 1.93 Å from the H"], "height_over_the_clean_face's_outermost_heavy_atom_ang": 1.8, "doubt": "Its energy was slow to settle, as La₂O₃'s is without a hole too, and so is a little less sure.", "binding_energy_eV": {"r²SCAN": 400.77, "HSE06": 400.82, "PBEsol": 400.93}, "shifts": [{"from": "free Zr(NEtMe)4's N bonded to 2 C and Zr", "eV": {"r²SCAN": -1.88, "HSE06": -1.86, "PBEsol": -1.9}, "initial-state_part_in_r²SCAN_eV": -1.19, "final-state_part_in_r²SCAN_eV": -0.69}], "in_r²SCAN": {"bader_charge_without_and_with_the_hole_e": [-1.28, -1.21], "species'_gain_of_bader_electrons_with_the_hole": 0.2, "range_of_the_like_atoms'_initial-state_shifts_from_this_one_eV": [0.0, 0.06], "correction_for_the_hole's_images_already_included_eV": 3.42}}, {"line": "C 1s", "atom": "C3", "which_is": "C in C6H16N2Zr, bonded to 3 H and N", "atoms_like_it_with_itself": 2, "bond_lengths_ang": {"H": [1.1, 1.1, 1.1], "N": [1.45]}, "height_over_the_clean_face's_outermost_heavy_atom_ang": 2.5, "doubt": "Its energy was slow to settle, as La₂O₃'s is without a hole too, and so is a little less sure.", "binding_energy_eV": {"r²SCAN": 289.03, "HSE06": 289.07, "PBEsol": 288.97}, "shifts": [{"from": "free Zr(NEtMe)4's C bonded to 3 H and N (the mean of 4 such atoms, at 290.77 eV in r²SCAN, which lie from 290.72 to 290.89)", "eV": {"r²SCAN": -1.74, "HSE06": -1.73, "PBEsol": -1.78}, "initial-state_part_in_r²SCAN_eV": -0.97, "final-state_part_in_r²SCAN_eV": -0.77}], "in_r²SCAN": {"bader_charge_without_and_with_the_hole_e": [0.38, -0.76], "species'_gain_of_bader_electrons_with_the_hole": 0.14, "range_of_the_like_atoms'_initial-state_shifts_from_this_one_eV": [0.0, 0.19], "correction_for_the_hole's_images_already_included_eV": 3.47}}, {"line": "C 1s", "atom": "C4", "which_is": "C in C6H16N2Zr, bonded to 2 H, N and C", "atoms_like_it_with_itself": 2, "bond_lengths_ang": {"H": [1.1, 1.11], "N": [1.46], "C": [1.53]}, "height_over_the_clean_face's_outermost_heavy_atom_ang": 2.5, "doubt": "Its energy was slow to settle, as La₂O₃'s is without a hole too, and so is a little less sure.", "binding_energy_eV": {"r²SCAN": 289.13, "HSE06": 289.18, "PBEsol": 289.1}, "shifts": [{"from": "free Zr(NEtMe)4's C bonded to 2 H, N and C", "eV": {"r²SCAN": -1.65, "HSE06": -1.64, "PBEsol": -1.69}, "initial-state_part_in_r²SCAN_eV": -0.79, "final-state_part_in_r²SCAN_eV": -0.86}], "in_r²SCAN": {"bader_charge_without_and_with_the_hole_e": [0.37, -0.71], "species'_gain_of_bader_electrons_with_the_hole": 0.14, "range_of_the_like_atoms'_initial-state_shifts_from_this_one_eV": [0.0, 0.17], "correction_for_the_hole's_images_already_included_eV": 3.49}}, {"line": "C 1s", "atom": "C5", "which_is": "C in C6H16N2Zr, bonded to 3 H and C", "atoms_like_it_with_itself": 2, "bond_lengths_ang": {"H": [1.09, 1.09, 1.09], "C": [1.53]}, "height_over_the_clean_face's_outermost_heavy_atom_ang": 2.6, "doubt": "Its energy was slow to settle, as La₂O₃'s is without a hole too, and so is a little less sure.", "binding_energy_eV": {"r²SCAN": 288.56, "HSE06": 288.6, "PBEsol": 288.51}, "shifts": [{"from": "free Zr(NEtMe)4's C bonded to 3 H and C", "eV": {"r²SCAN": -1.53, "HSE06": -1.5, "PBEsol": -1.58}, "initial-state_part_in_r²SCAN_eV": -0.67, "final-state_part_in_r²SCAN_eV": -0.86}], "in_r²SCAN": {"bader_charge_without_and_with_the_hole_e": [0.03, -1.09], "species'_gain_of_bader_electrons_with_the_hole": 0.11, "range_of_the_like_atoms'_initial-state_shifts_from_this_one_eV": [0.0, 0.3], "correction_for_the_hole's_images_already_included_eV": 3.5}}, {"line": "O 1s", "atom": "O6", "which_is": "surface O bonded to H and 2 La, and to Zr of the species", "atoms_like_it_with_itself": 1, "bond_lengths_ang": {"H": [0.96], "La": [2.53, 2.56], "species Zr": [2.26]}, "height_over_the_clean_face's_outermost_heavy_atom_ang": 0.0, "doubt": "Its energy was slow to settle, as La₂O₃'s is without a hole too, and so is a little less sure.", "binding_energy_eV": {"r²SCAN": 534.81, "HSE06": 534.78, "PBEsol": 534.8}, "shifts": [{"from": "the substrate's own line", "eV": {"r²SCAN": 2.72, "HSE06": 2.78, "PBEsol": 2.46}, "initial-state_part_in_r²SCAN_eV": 1.42, "final-state_part_in_r²SCAN_eV": 1.3}], "in_r²SCAN": {"bader_charge_without_and_with_the_hole_e": [-1.35, -0.84], "correction_for_the_hole's_images_already_included_eV": 3.18}}, {"line": "O 1s", "atom": "O7", "which_is": "surface O bonded to 2 La, and to Zr of the species", "atoms_like_it_with_itself": 2, "bond_lengths_ang": {"La": [2.46, 2.46], "species Zr": [1.98]}, "height_over_the_clean_face's_outermost_heavy_atom_ang": -0.2, "doubt": "Its energy was slow to settle, as La₂O₃'s is without a hole too, and so is a little less sure.", "binding_energy_eV": {"r²SCAN": 532.43, "HSE06": 532.38, "PBEsol": 532.62}, "shifts": [{"from": "the substrate's own line", "eV": {"r²SCAN": 0.35, "HSE06": 0.38, "PBEsol": 0.28}, "initial-state_part_in_r²SCAN_eV": 0.14, "final-state_part_in_r²SCAN_eV": 0.21}], "in_r²SCAN": {"bader_charge_without_and_with_the_hole_e": [-1.31, -0.81], "range_of_the_like_atoms'_initial-state_shifts_from_this_one_eV": [0.0, 0.21], "correction_for_the_hole's_images_already_included_eV": 3.18}}], "agreement_of_the_functionals": {"shifts_whose_sign_they_agree_on": 7, "shifts_whose_sign_they_disagree_on": 0, "their_mean_span": "0.09 eV, or 6% of the shifts' mean size"}, "clean_face's_top_atoms'_binding_energies_in_r²SCAN_eV": ["O bonded to H and 2 La, 0.0 Å deep: 534.17", "O bonded to H and 3 La, 0.3 Å deep: 534.66", "O bonded to 4 La, 2.4 Å deep: 532.16", "O bonded to 6 La, 3.3 Å deep: 531.82", "O bonded to 5 La, 3.2 Å deep: 531.90"], "structure": {"about": "In Å, with z along the outward normal. The atoms with lines are numbered, and the rest of the species and the slab's nearest atoms follow.", "cell_ang": [[11.786, 0.0, 0.0], [-5.893, 10.207, 0.0], [0.0, 0.0, 27.0]], "atoms": ["Zr1 0.00 0.00 0.00", "N2 -1.88 -0.87 0.76", "C3 -1.74 -2.14 1.44", "C4 -2.73 0.05 1.50", "C5 -4.20 -0.35 1.62", "O6 1.66 1.18 -0.98", "O7 -1.03 1.20 -1.18", "H -4.32 -1.30 2.15", "H -4.66 -0.47 0.63", "H -4.76 0.41 2.17", "H -2.67 1.04 1.02", "H -2.34 0.20 2.53", "H -1.45 -2.02 2.50", "H -0.97 -2.74 0.95", "H -2.66 -2.75 1.43", "C 0.33 2.75 1.90", "C 1.35 1.70 2.34", "N 1.03 0.40 1.81", "C 1.96 -0.60 2.27", "H 0.57 3.73 2.31", "H -0.67 2.47 2.25", "H 0.30 2.84 0.81", "H 1.40 1.68 3.44", "H 2.36 2.03 2.01", "H 1.94 -0.73 3.36", "H 3.01 -0.36 2.01", "H 1.73 -1.58 1.83", "H 2.41 1.50 -0.48", "H -3.09 -1.52 -0.61", "O 0.56 -1.50 -1.09", "H -3.52 0.81 -0.94", "La 0.35 2.48 -2.76", "La -1.84 -0.39 -2.87", "La 2.48 -0.47 -2.72", "H 4.20 5.28 -0.21", "H -1.36 3.84 -0.88", "O -3.56 -1.82 -1.42", "H 2.15 3.98 -0.86", "O -3.94 0.98 -1.79", "O -7.26 0.98 -1.69", "O -1.25 4.09 -1.81", "O 0.38 0.18 -3.58", "H -7.21 0.64 -0.79", "O 2.05 4.01 -1.82", "H 4.21 -1.81 -0.35", "O 4.38 5.33 -1.15", "O -1.93 1.90 -4.19", "O 2.66 1.90 -4.14", "La -5.53 -0.67 -2.77", "La -3.51 3.16 -2.79"]}, "run_times": ["the ground state of a slab in VASP, in PBEsol and then r²SCAN and then HSE06, with its answer to a field (131 atoms): 5,518 s on 16 vCPUs (AMD EPYC).", "a core hole of a slab in VASP, in PBEsol and then r²SCAN and then HSE06, 7 runs (131 atoms): 1,882 to 5,158 s each on 16 vCPUs (AMD EPYC, Intel Xeon)."]}